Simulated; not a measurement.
{"material": "amorphous Al₆₂La₂₉Si₉ oxide", "family": "amorphous high-κ oxides", "design": {"base": "Al", "second": "Si", "second_percent": 9, "third": "La", "third_percent": 29, "fourth": null, "fourth_percent": 0, "nitrogen": 0}, "nominal_atomic_percent": {"Al": 24.36, "La": 11.39, "O": 60.71, "Si": 3.54}, "method": "One cell of this glass, which learned potentials quenched from the melt and DFT then relaxed. One cell's values scatter about the glass's. Springs kept the hot anions from pairing. So fast a quench leaves more disorder than a real glass has, and the composition may really crystallise or unmix. VASP then calculated the cells in r²SCAN+rVV10 at one k-point, without spin. A cell counts as relaxed if no force is over 0.15 eV/Å. A learned potential proposes how the ions follow a strain or a field, and directions in which it slides are pinned. That can leave one cell's modulus a fifth too high. The moduli are Voigt's averages, an upper bound. Neighbours are counted within 1.32 times the cation's usual distance to its three nearest anions, and their means are over the cations. The mean bond length averages each kind of bond's median. The formation energy is from the elements' crystals and molecules, whose runs had their own cutoff and k-meshes, with no correction. The electrons' responses are plain r²SCAN's. The spectrum is of independent electrons on a finer mesh, with the empty bands raised by HSE06's shift. Tauc's line is fitted where α is 30,000 to 200,000 per cm, and no gap is given where it ends well below the cells' lowest transitions. The index is at 633 nm, from ε∞ in a finite field, with that spectrum's dispersion.", "check_against_measurements": {"summary": "Against measurements on dense films and bulk glasses of oxides and oxynitrides, this method's mean error, and its root-mean-square error in a change, were: density 1% low and 5% (45 cases); Young's modulus 18% low and 21% (29 cases); index 1% high and 3% (34 cases); dielectric constant κ 3% low and 37% (76 cases); Tauc gap 13% low and 23% (31 cases, and 1 with no value). Over amorphous materials of all sorts, they were 1% high and 2% for 50 bond lengths, and 1% high and 13% for 53 coordination numbers. No formation energy or thermal conductivity was compared.", "properties": {"density": {"bar": "met", "least_change_taken_as_resolved": "12%"}, "Young's modulus": {"bar": "missed, with an error in a change of 21% (23% among films), against a bar of 11% and 64% for predicting no change", "least_change_taken_as_resolved": "26%"}, "refractive index": {"bar": "missed, with an error in a change of 4.1% among films, against a bar of 3.5% and 19% for predicting no change", "least_change_taken_as_resolved": "7%"}, "dielectric constant κ": {"bar": "missed, with an error in a change of 37% (45% among films), against a bar of 15% and 90% for predicting no change", "least_change_taken_as_resolved": "57%"}, "Tauc gap": {"bar": "missed, with an error in a change of 23%, against a bar of 9% and 39% for predicting no change", "least_change_taken_as_resolved": "26%"}, "mean bond length": {"bar": "missed, with an error in a change of 2.7% among films, against a bar of 2% and 22% for predicting no change", "least_change_taken_as_resolved": "4%"}, "mean coordination number": {"bar": "missed, with an error in a change of 13% (15% among films), against a bar of 10% and 69% for predicting no change", "least_change_taken_as_resolved": "17%"}}}, "atoms_in_the_cell": {"Al": 25, "La": 11, "O": 62, "Si": 4}, "density_g_per_cm3": 3.929, "youngs_modulus_gpa": 86.746, "mean_coordination": 4.85, "mean_bond_length_angstrom": 2.029, "formation_energy_ev_per_atom": -3.375, "bulk_modulus_gpa": 76.008, "shear_modulus_gpa": 33.114, "failures": [], "structure_from_the_learned_potential": {"cubic_cell_side_angstrom": 11.187, "positions_angstrom": {"Al": [[10.523, 3.199, 4.485], [4.793, 7.639, 7.396], [5.383, 3.136, 4.101], [9.672, 5.696, 0.769], [8.197, 3.933, 2.537], [11.005, 6.691, 9.45], [10.379, 5.879, 3.462], [5.824, 6.589, 0.051], [2.024, 6.749, 6.999], [4.29, 0.794, 9.449], [2.127, 2.345, 3.077], [8.16, 8.274, 0.688], [4.224, 4.47, 7.162], [10.174, 0.322, 7.452], [1.47, 5.047, 1.228], [0.748, 0.626, 0.767], [6.936, 9.423, 6.049], [3.576, 1.499, 5.679], [3.769, 7.447, 1.8], [1.849, 4.564, 9.042], [5.976, 1.306, 6.668], [0.446, 8.426, 4.964], [0.694, 0.337, 4.893], [9.534, 8.52, 7.454], [6.779, 9.809, 2.825]], "La": [[4.298, 3.869, 11.065], [6.288, 6.336, 3.657], [9.675, 3.12, 10.218], [1.593, 9.579, 9.038], [7.448, 6.157, 8.533], [2.695, 5.537, 4.172], [0.622, 8.557, 1.458], [3.642, 9.572, 4.66], [7.582, 11.02, 9.244], [3.897, 10.94, 1.177], [8.284, 0.845, 4.479]], "O": [[0.938, 9.93, 4.156], [4.866, 4.748, 4.615], [0.51, 1.754, 10.627], [4.534, 7.908, 11.116], [0.672, 2.014, 4.111], [9.507, 2.925, 5.905], [0.078, 4.771, 4.484], [2.711, 1.318, 9.036], [4.203, 7.37, 3.575], [11.043, 8.54, 6.596], [5.671, 8.377, 8.763], [7.854, 11.123, 2.206], [6.095, 10.04, 10.855], [8.578, 4.315, 0.845], [3.56, 4.258, 8.816], [0.497, 0.505, 8.293], [9.549, 10.094, 8.245], [1.946, 4.595, 10.815], [2.158, 0.522, 5.757], [2.775, 5.246, 6.473], [8.56, 1.172, 11.073], [7.005, 8.283, 2.018], [1.438, 10.397, 0.038], [5.363, 8.556, 6.008], [9.597, 7.251, 8.634], [0.674, 7.949, 10.31], [7.286, 11.072, 6.672], [3.662, 2.269, 3.999], [3.861, 10.17, 9.745], [7.937, 8.192, 6.829], [4.388, 2.774, 6.59], [7.355, 7.251, 10.722], [10.898, 7.518, 3.672], [8.655, 5.51, 3.297], [6.325, 1.872, 4.839], [2.261, 3.894, 2.298], [7.081, 2.7, 7.11], [2.227, 6.552, 1.702], [1.911, 7.503, 5.376], [10.436, 0.188, 1.561], [5.039, 6.06, 1.524], [2.923, 9.021, 1.989], [9.227, 1.656, 8.172], [8.828, 9.808, 0.152], [5.327, 5.94, 7.285], [11.025, 5.301, 1.846], [8.85, 4.218, 8.252], [10.343, 0.285, 5.731], [6.479, 3.744, 2.809], [1.07, 6.036, 8.347], [0.799, 3.206, 8.598], [9.596, 7.387, 1.085], [5.851, 5.218, 10.167], [10.402, 5.368, 10.406], [5.145, 10.372, 2.974], [5.654, 0.892, 8.446], [2.018, 1.105, 1.874], [7.465, 9.674, 4.409], [3.088, 7.932, 7.764], [4.571, 1.59, 10.988], [4.688, 0.184, 5.939], [9.293, 2.774, 3.264]], "Si": [[8.922, 0.024, 0.976], [1.186, 1.726, 9.106], [8.631, 2.951, 7.264], [5.068, 9.084, 10.087]]}}, "structure_relaxed_by_dft": {"cubic_cell_side_angstrom": 11.181, "positions_angstrom": {"Al": [[10.517, 3.195, 4.489], [4.787, 7.635, 7.388], [5.373, 3.135, 4.095], [9.665, 5.694, 0.776], [8.185, 3.914, 2.536], [10.998, 6.686, 9.451], [10.369, 5.876, 3.468], [5.82, 6.594, 0.051], [2.002, 6.758, 6.987], [4.288, 0.795, 9.433], [2.121, 2.35, 3.077], [8.162, 8.27, 0.687], [4.222, 4.471, 7.152], [10.166, 0.32, 7.451], [1.466, 5.05, 1.225], [0.764, 0.623, 0.764], [6.931, 9.414, 6.044], [3.569, 1.495, 5.683], [3.763, 7.446, 1.798], [1.846, 4.566, 9.032], [5.971, 1.308, 6.665], [0.451, 8.42, 4.968], [0.686, 0.335, 4.876], [9.538, 8.507, 7.45], [6.781, 9.808, 2.817]], "La": [[4.304, 3.868, 11.048], [6.29, 6.327, 3.644], [9.685, 3.12, 10.215], [1.588, 9.563, 9.044], [7.444, 6.16, 8.534], [2.703, 5.536, 4.165], [0.62, 8.559, 1.487], [3.643, 9.572, 4.646], [7.58, 11.011, 9.236], [3.889, 10.922, 1.164], [8.267, 0.841, 4.489]], "O": [[0.928, 9.918, 4.145], [4.873, 4.746, 4.629], [0.527, 1.749, 10.618], [4.526, 7.917, 11.115], [0.668, 2.012, 4.104], [9.496, 2.938, 5.906], [0.082, 4.768, 4.483], [2.719, 1.32, 9.002], [4.211, 7.364, 3.565], [11.075, 8.511, 6.622], [5.668, 8.372, 8.755], [7.868, 11.112, 2.207], [6.089, 10.045, 10.856], [8.579, 4.309, 0.85], [3.555, 4.259, 8.807], [0.496, 0.496, 8.288], [9.537, 10.08, 8.232], [1.932, 4.596, 10.805], [2.158, 0.508, 5.733], [2.766, 5.253, 6.475], [8.566, 1.179, 11.065], [7.0, 8.276, 2.017], [1.463, 10.389, 0.045], [5.36, 8.547, 5.997], [9.59, 7.242, 8.633], [0.661, 7.945, 10.32], [7.287, 11.065, 6.669], [3.656, 2.284, 4.003], [3.862, 10.172, 9.729], [7.942, 8.187, 6.814], [4.376, 2.767, 6.595], [7.349, 7.256, 10.715], [10.875, 7.516, 3.689], [8.642, 5.492, 3.309], [6.315, 1.874, 4.836], [2.254, 3.899, 2.3], [7.066, 2.706, 7.104], [2.219, 6.556, 1.704], [1.926, 7.506, 5.357], [10.448, 0.17, 1.552], [5.022, 6.057, 1.512], [2.915, 9.015, 2.01], [9.214, 1.65, 8.166], [8.824, 9.802, 0.14], [5.326, 5.939, 7.284], [11.018, 5.302, 1.853], [8.835, 4.215, 8.263], [10.336, 0.283, 5.726], [6.464, 3.737, 2.802], [1.069, 6.042, 8.347], [0.801, 3.205, 8.579], [9.588, 7.381, 1.109], [5.856, 5.228, 10.157], [10.399, 5.367, 10.41], [5.147, 10.371, 2.965], [5.659, 0.882, 8.44], [2.023, 1.102, 1.883], [7.457, 9.671, 4.405], [3.079, 7.936, 7.75], [4.56, 1.586, 10.976], [4.689, 0.182, 5.937], [9.284, 2.76, 3.269]], "Si": [[8.93, 0.024, 0.968], [1.192, 1.724, 9.09], [8.62, 2.948, 7.266], [5.066, 9.086, 10.078]]}}, "run_times": ["melt and quench on the learned potential PET-MAD-S 1.6 (with VASP's single points, to correct its pressure), 6 runs (99 to 102 atoms): 2,746 to 3,634 s each on 4 vCPUs (Intel Xeon).", "r²SCAN+rVV10 relaxation in VASP, 6 runs (99 to 102 atoms): 282 to 588 s each on 16 vCPUs (AMD EPYC, Intel Xeon).", "r²SCAN response to a field in VASP, 4 runs (99 to 102 atoms): 1,037 to 2,298 s each on 16 vCPUs (AMD EPYC, Intel Xeon).", "r²SCAN+rVV10 force constants in VASP, 4 runs (99 to 102 atoms): 619 to 1,328 s each on 16 vCPUs (AMD EPYC).", "r²SCAN+rVV10 elastic constants in VASP, 6 runs (99 to 102 atoms): 904 to 1,591 s each on 16 vCPUs (Intel Xeon).", "HSE06 levels in VASP, 4 runs (99 to 102 atoms): 172 to 299 s each on 16 vCPUs (AMD EPYC, Intel Xeon).", "r²SCAN optical spectrum in VASP, 4 runs (99 to 102 atoms): 568 to 1,192 s each on 16 vCPUs (AMD EPYC, Intel Xeon)."]}